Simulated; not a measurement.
{"formula": "K2HfH6", "space_group": "P-62m", "property": "point defect", "of": {"defect": "Hf vacancy"}, "method": {"name": "r²SCAN supercell at one k-point, searched from several starting structures in PBEsol, corrected for its size, and set against HSE06's band edges", "program": "VASP 6.6.1, with our DFT code for the band edges and the permittivity, and pydefect 0.10.1 for the correction"}, "notes": ["Charges from +4 to −4 were calculated, in a supercell of 81 atoms whose images lie 9.8 Å apart. There, at one mean-value k-point, away from Γ, VASP relaxed 53 defect structures with PBEsol, and then, with r²SCAN, the best at each charge that the defect held. A relaxation stops, often at its first step in the second functional, once it is predicted to gain under 4 meV more in the first or 8 meV in the second, and that gain is counted. One that runs out of steps may have up to 50 meV left. The size correction (after Kumagai and Oba) uses a static permittivity of 5.9 to 8.9 by axis.", "The remaining notes are on the crystal's structure and ground state.", "The gap in r²SCAN is typically 20 to 30% too narrow, by our tests."], "caution": "Some of these results are doubtful; see the notes after them.", "structure": {"cell": {"a": 6.318, "c": 3.257}, "sites": [["K", "2c", "1/3", "2/3", 0], ["Hf", "1b", 0, 0, 0.5], ["H", "3f", 0.1972, 0, 0], ["H", "3g", 0.6916, 0, 0.5]], "relaxed_in": "r²SCAN", "starting_structure": "a guess, made by putting other elements into another crystal's structure, and relaxing or resizing it with learned potentials"}, "values": {"host_band_gap_eV": 4.88, "stable_charges": [4, 2, 0, -2], "transition_levels": [{"charges": "+4/+2", "above_valence_band_eV": 0.05, "below_conduction_band_eV": 4.84}, {"charges": "+2/0", "above_valence_band_eV": 2.22, "below_conduction_band_eV": 2.67}, {"charges": "0/-2", "above_valence_band_eV": 3.84, "below_conduction_band_eV": 1.05}], "formation_energy_with_fermi_level_at_valence_band_top_eV": {"+4": 0.08, "+3": 0.44, "+2": 0.17, "+1": 2.81, "0": 4.61, "-2": 12.28, "-4": 22.85}, "formation_energy_with_fermi_level_in_mid_gap_eV": 4.61, "growth_for_these_energies": {"chemical_potentials_from_elements_at_0_K_eV": {"Hf": -0.47}, "in_equilibrium_with": ["solid KH from the Materials Project", "solid HfH₂ from the Materials Project"]}, "capture_of_a_carrier": {"charge_before": 1, "captures": "hole", "zero_phonon_line_eV": 2.63, "relaxation_energy_eV": 1.76, "mean_phonon_energy_meV": null, "huang_rhys_factor": null, "classical_barrier_to_nonradiative_capture_eV": null, "emission_peak_if_radiative_eV": null, "emission_width_at_300_K_eV": null}}, "ground_state": {"method": "r²SCAN", "program": "our DFT code", "energy_above_hull_meV_per_atom": 0, "magnetic_order": "none"}, "notes_on_the_results": {"notes": ["Aligned by the mean electrostatic potential, HSE06's valence-band top lies 0.40 eV below r²SCAN's, and its conduction-band bottom 0.26 eV above r²SCAN's, whose gap is 4.23 eV with the supercell's settings. These values leave out spin–orbit coupling, which narrows the ground state's gap by 0.10 eV. Unless it is said below, a deep level stays put while those edges move, so its depth changes by that edge's shift.", "The level (+4/+2) takes more than one electron at once (negative U), and there the charge +3 lies 0.31 eV higher. The level (+2/0) takes more than one electron at once (negative U), and there the charge +1 lies 0.42 eV higher. The level (0/−2) takes more than one electron at once (negative U), and there the charge −1 lies 0.52 eV higher with its hole self-trapped (and its self-interaction taken out).", "At a charge of −2, one H atom nearby moves 3.1 Å, into the empty site, and then has 1 H at 0.79 Å, while one other H atom moves 2.1 Å away from the site. At a charge of 0, one H atom nearby moves 3.5 Å, into the empty site, and then has 1 H at 0.80 Å, while one other H atom moves 2.3 Å, and 4 atoms have between them formed 2 H–H bonds of 0.81 Å. At a charge of +2, one H atom nearby moves 2.2 Å, into the empty site, and then has 1 H at 0.89 Å, while 3 other H atoms move 1.5 to 2.0 Å, and 4 atoms have between them formed 2 H–H bonds of 0.78 to 0.89 Å. At a charge of +4, one H atom nearby moves 2.7 Å, into the empty site, and then has 1 H at 0.82 Å, while 3 other H atoms move 1.9 to 2.5 Å, and 6 atoms have between them formed 3 H–H bonds of 0.80 to 0.88 Å.", "At a charge of −4 it or the atoms near it can rearrange, but the best such structure that was found misses being stable by 0.80 eV where it comes nearest: one H atom nearby moves 2.0 Å away from the site, and then has 4 H at 2.10 to 2.21 Å, 1 Hf at 2.17 Å and 4 K at 2.55 Å, while 2 other H atoms move 1.3 to 1.4 Å away from the site.", "By these energies the crystal can't form from H₂ at 1000 K and 1 bar (−0.71 eV for H), so the growth that needs the least of that gas is taken, whether or not it is the best.", "At a charge of +1 the defect can capture a hole from the valence-band top, which frees 2.63 eV. The atoms then rearrange, by 6.5 amu^½ Å in mass-weighted distance, and give 1.76 eV to phonons, so the emission peaks at 0.87 eV. Of that relaxation, 0.31 eV is the correction for the cell's size, mostly for the ions' polarisation beyond it. The motion and its forces are only those within the cell. An atom moves by 1.5 Å or more, so that distance is too long if a like site lies nearer. By the forces that set off that motion, the phonons' mean energy is 181 meV, and so the Huang–Rhys factor is 9.8. That makes the band 1.33 eV wide at half its height in the cold, and 1.33 eV at 300 K. The two states' parabolas cross 0.11 eV up, which is the classical barrier to capture without light. Any error in HSE06's gap passes into these energies. This capture is at the level (+2/+1), 2.63 eV above the valence-band top and 2.25 eV below the conduction-band bottom. That isn't among the levels above, since the state at a charge of +1 misses being stable by 0.42 eV where it comes nearest. In that state, with one unpaired electron and 54% of the atoms' spin on one Hf, one H atom nearby moves 3.5 Å, into the empty site, and then has 1 H at 0.78 Å, while one other H atom moves 2.2 Å, and 4 atoms have between them formed 2 H–H bonds of 0.78 to 0.83 Å. One pair of parabolas doesn't describe so long a move, so the phonons' energy, the Huang–Rhys factor and the barrier can't be trusted. By these energies so much of what the capture frees goes to phonons that it would hardly give light, so its peak and width are only for information. The hole is taken from its band's edge, though by this method it first traps itself in this crystal, by 0.85 eV, which would lower the zero-phonon line by as much. In our tests in GaN, this method's emission peaks were 0.15 to 0.9 eV too low.", "At a charge of −2 or above, the vacancy's holes can bond the anions around it in many ways. So further starting structures brought those anions together, or moved one towards the empty site. The most promising new structures, if any, were also relaxed in r²SCAN, and count where it finds them clearly lower. A still lower one isn't ruled out. That near the valence-band top, and at so high a charge, (+4/+2) may not lie in the gap at all, given the error of the correction for the cell's size.", "With the Fermi level at the valence-band top, the formation energy is 8.97 eV at a charge of −1 and 18.30 eV at −3. By these runs those charges are never stable, and in a larger cell the defect may not keep −3.", "The size correction reaches 5.0 eV, so the energy at a charge of +4, +3 and −4 is less sure. The level (+4/+2) lies inside r²SCAN's own valence band, and would leave the gap if it moved with that edge to HSE06's. By this method, the last hole at a charge of +4 is bound hardly more deeply, if at all, than one that traps itself in the perfect crystal, which gains 0.85 eV with its self-interaction avoided. So it may belong or pass to the host, and that charge may not be stable. Only the nearest neighbours are listed, so longer bonds may be left out. HSE06 often makes so wide a gap too narrow, by a few tenths of an eV or, in the widest, by over 2 eV, so levels may lie further from one edge or both than is given, and one just inside the true gap may be missed. The edges' error also passes into the formation energies of charged states, and of those with a shallow or localised carrier."], "on_the_method": {"known_error": "This sort of defect wasn't checked systematically, but donors' levels deeper than 0.1 eV were 0.4 eV from measured ones on average, and anion vacancies' 0.6 eV; formation energies were 0.5 eV off for Schottky and Frenkel pairs, nearly all in halides, and a like calculation of neutral oxygen vacancies was 0.8 eV off."}}, "run_times": {"this_property": ["Our DFT code, r²SCAN single point (9 atoms, 112 k-points): 7 s on 4 vCPUs (Intel Xeon).", "Our DFT code, HSE06 single point with band energies (9 atoms, 54 k-points, bands at 4 k-points): 17 s on 16 vCPUs (Intel Xeon).", "Our DFT code, r²SCAN single point with band energies (9 atoms, 225 k-points, bands at 4 k-points): 13 s on 4 vCPUs (Intel Xeon).", "Our DFT code, r²SCAN DFPT Γ-point phonons, permittivity and Born charges with their ground state (9 atoms, 112 k-points, further k-points of its own for the field's response): 12 s on 16 vCPUs (Intel Xeon).", "pydefect, finite-size charge corrections, 69 runs: 2 to 5 s each on 4 vCPUs, summing to 3.2 min.", "Its runs, timed or not, include those on the perfect crystal, and any on an element, but not those behind its hull of competing phases."]}}